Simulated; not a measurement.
{"formula": "Ba2Mg6Al", "space_group": "C2/m", "property": "relaxed structure and formation energy", "method": {"name": "r²SCAN", "program": "dft", "known_error": "On alloys and other crystals with few anions or none in our tests, it missed measured formation enthalpies by 0.05 eV per atom and volumes by 1.5% on average. Its competing phases and elements may have used any of our builds. Put on one zero, their energies agreed within 0.13 meV per atom in nine of ten, but about one magnetic run in fifty ended in another state."}, "notes": ["A learned potential took the relaxation's first steps, and DFT finished it. No distortion of lower symmetry was looked for, except any that an order of spins or orbitals brings, so the crystal may be unstable against one.", "The hull is built from a list of measured and predicted phases of these elements, in the same method. Most of those were relaxed by a learned potential and then loosely by DFT, which in a few left the potential's cell as it was.", "The states at the Fermi level are averaged over about 0.1 eV.", "A label such as Mg1 counts that element's sites, in the structure's order.", "The formation energy is relative to bcc Ba, hcp Mg and fcc Al.", "Our list of phases has no other structure of this formula, so none was compared."], "values": {"formation_energy_eV_per_atom": -0.042, "energy_above_hull_meV_per_atom": 79, "cohesive_energy_eV_per_atom": 2.03, "band_gap_eV": 0.0, "states_at_fermi_level_per_eV_per_atom": 0.58, "unenhanced_sommerfeld_coefficient_mJ_per_K2_per_mol_of_atoms": 1.36, "density_g_per_cm3": 2.78, "volume_Å3_per_atom": 29.71, "magnetic_order": "none", "dimensions_of_bonding": 3, "is_polar": false, "nearest_neighbours_Å": {"Mg–Al": 2.84, "Mg–Mg": 2.97, "Ba–Mg": 3.64}, "neighbours": {"Ba": "11 Mg at 3.64 to 4.16 Å, 3 Al (1 at 3.65 and 2 at 3.95 Å) and 3 Ba (1 at 3.94 and 2 at 4.18 Å)", "Mg1": "1 Al at 2.84 Å, 6 Mg (2 at 2.97, 2 at 3.17 and 2 at 3.23 Å) and 3 Ba (1 at 3.67 and 2 at 3.74 Å) [1 more Mg at 3.62 Å]", "Mg2": "7 Mg at 2.97 to 3.66 Å, 1 Al at 3.35 Å and 4 Ba at 3.64 to 4.16 Å", "Al": "6 Mg (2 at 2.84 and 4 at 3.35 Å, the nearest two 180° apart) and 6 Ba (2 at 3.65 and 4 at 3.95 Å) [icosahedron]"}, "lowest_mixture_of_other_formulas": [{"formula": "Ba6Mg23", "space_group": "Fm-3m", "share_of_atoms": 0.581, "formation_energy_eV_per_atom": -0.084, "structure_is_from": "the Materials Project"}, {"formula": "Ba2Mg17", "space_group": "R-3m", "share_of_atoms": 0.23, "formation_energy_eV_per_atom": -0.068, "structure_is_from": "the Materials Project"}, {"formula": "Ba7Al10", "space_group": "R-3m", "share_of_atoms": 0.189, "formation_energy_eV_per_atom": -0.299, "structure_is_from": "the Materials Project"}], "energy_above_that_mixture_meV_per_atom": 79}, "structure": {"cell": {"a": 10.711, "b": 6.839, "c": 7.351, "beta": 96.7}, "sites": [["Ba", "4i", 0.3416, 0, 0.1113], ["Mg", "4i", 0.1284, 0, 0.6831], ["Mg", "8j", 0.115, 0.2676, 0.3628], ["Al", "2a", 0, 0, 0]], "relaxed_in": "r²SCAN", "before_relaxation": {"source": "a calculated one from the Alexandria database", "space_group": "C2/m", "cell": {"a": 10.956, "b": 6.939, "c": 7.132, "beta": 96.84}, "sites": [["Ba", "4i", 0.3385, 0, 0.1228], ["Mg", "4i", 0.1333, 0, 0.6809], ["Mg", "8j", 0.1106, 0.2711, 0.3569], ["Al", "2a", 0, 0, 0]]}}, "notes_on_the_results": {"notes": ["No moments survive from a start with parallel spins."]}, "run_times": {"relaxation_and_ground_state": ["The learned potential PET-MAD, first guess at the structure, which DFT may not use (9 atoms): 14 s on 4 vCPUs (AMD EPYC).", "r²SCAN single point, 2 runs (9 atoms): 12 s (128 k-points, light settings) and 16 s (36 k-points, spin-polarised) on 4 vCPUs (AMD EPYC).", "r²SCAN single point, 2 runs (9 atoms): 8 s (128 k-points, spin-polarised, light settings) and 13 s (384 k-points) on 16 vCPUs (AMD EPYC).", "r²SCAN relaxation, 2 runs (9 atoms): 9 s (144 k-points, 5 steps) and 16 s (384 k-points, 4 steps) on 16 vCPUs (AMD EPYC).", "r²SCAN single point with band energies (9 atoms, 180 k-points, bands at 214 k-points): 12 s on 16 vCPUs (AMD EPYC).", "Together these used 18 vCPU-minutes."]}}